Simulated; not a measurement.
{"formula": "Ca2(BO3)Cl", "space_group": "P2_1/c", "property": "spin–orbit splittings at the band edges", "method": {"name": "r²SCAN with spin–orbit coupling", "program": "dft", "known_error": "In our tests on 11 semiconductors with no atom heavier than tellurium, r²SCAN's split-off energies were typically 5% under the measured ones (in Carrier and Wei, arXiv:cond-mat/0403409), while its gaps are usually too narrow, and its spin splittings have had only one test against measurement (Sakano et al., arXiv:1205.3005)."}, "notes": ["The bands, and so the gap, were made self-consistent with spin–orbit coupling, with no atom moved.", "The crystal has an inversion, which with time reversal keeps every level twofold, so no band's spins are split.", "Coordinates of k are in the reciprocal axes of the conventional cell.", "The remaining notes are on the crystal's structure and ground state.", "The gap in r²SCAN is typically 20 to 30% too narrow, by our tests."], "values": {"r²SCAN_gap_without_the_coupling_eV": 5.33, "r²SCAN_gap_with_the_coupling_eV": 5.33, "valence_top_at": "zone-boundary point k = (0.5, 0, 0)", "conduction_bottom_at": "Γ", "valence_spin_splitting_meV": 0, "valence_spin_splitting_coefficient_α_eV_Å": 0, "conduction_spin_splitting_meV": 0, "conduction_spin_splitting_coefficient_α_eV_Å": 0}, "structure": {"cell": {"a": 3.937, "b": 8.69, "c": 12.383, "beta": 100.43}, "sites": [["Ca", "4e", 0.1703, 0.1205, 0.1169], ["Ca", "4e", 0.2049, 0.6179, 0.1389], ["B", "4e", 0.2095, 0.1337, 0.8442], ["O", "4e", 0.0166, 0.1403, 0.9273], ["O", "4e", 0.2761, 0.2299, 0.2954], ["O", "4e", 0.3013, 0.5098, 0.3117], ["Cl", "4e", 0.3033, 0.6267, 0.9119]], "relaxed_in": "r²SCAN", "starting_structure": "a measured one from the Crystallography Open Database"}, "ground_state": {"method": "r²SCAN", "program": "dft", "energy_above_hull_meV_per_atom": 0, "magnetic_order": "none"}, "notes_on_the_results": {"notes": ["Without the coupling, neither edge is a threefold level that lies clear of the other bands, so no split-off energy is given."]}, "run_times": {"this_property": ["r²SCAN+SOC single point with band energies (28 atoms, 24 k-points, with a search for the band edges over many further k-points): 60 s on 16 vCPUs (AMD EPYC)."]}}